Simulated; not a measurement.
{"formula": "Mn5Si2O10", "space_group": "P2_1/c", "property": "magnetic ground state among collinear orders", "method": {"name": "r²SCAN+U (U = 1.7 eV on Mn)", "program": "dft", "known_error": "On oxides and halides with a U in our tests, it told rightly whether a magnet has a net moment or is an antiferromagnet in 158 of 184, missed measured ordered moments by 0.3 μB on average, and gave an order to 10 of 11 that really have none. Its competing phases and elements may have used any of our builds. Put on one zero, their energies agreed within 0.13 meV per atom in nine of ten, but about one magnetic run in fifty ended in another state."}, "notes": ["The moments are spins alone, and a site's is that within a sphere whose radius is about 0.4 of its atom's shortest bond.", "A label such as Mn1 counts that element's sites, in the structure's order.", "In our tests on oxides, the gap in r²SCAN with a U missed measured ones by 0.5 eV on average, and was about as often too wide as too narrow."], "caution": "Some of these results are doubtful; see the notes after them.", "structure": {"cell": {"a": 7.916, "b": 4.814, "c": 10.533, "beta": 107.04}, "sites": [["Mn", "2a", 0, 0, 0], ["Mn", "4e", 0.208, 0.0287, 0.3317], ["Mn", "4e", 0.4266, 0.0175, 0.104], ["Si", "4e", 0.2114, 0.5784, 0.141], ["O", "4e", 0.0421, 0.7112, 0.1779], ["O", "4e", 0.1967, 0.7077, 0.9946], ["O", "4e", 0.2253, 0.2402, 0.1423], ["O", "4e", 0.3842, 0.7391, 0.2401], ["O", "4e", 0.4032, 0.1973, 0.9415]], "relaxed_in": "r²SCAN+U (U = 1.7 eV on Mn)", "starting_structure": "a calculated one from the Materials Project"}, "values": {"magnetic_order": "antiferromagnetic", "kind_of_order_is_decided_in_this_method": true, "net_moment_μB_per_formula_unit": 0.0, "site_moments_μB": {"Mn1": [4.19, -4.19], "Mn2": [4.16, -4.16], "Mn3": [3.36, -3.36, 3.24, -3.24], "O2": [0.03, -0.03], "O3": [0.04, -0.04], "O4": [0.05, -0.05, 0.02, -0.02]}, "list_of_orders": [{"order": "spins opposed in all of the Mn3–Mn3 pairs at 2.81 Å, none of the Mn1–Mn3 pairs at 3.23 Å, all of the Mn2–Mn3 pairs at 3.35 Å, all at 3.62 Å, none at 3.64 Å and none of the Mn1–Mn1 pairs at 5.81 Å", "energy_meV_per_magnetic_atom": -17.0}, {"order": "the ground state's order (spins opposed in all of the Mn3–Mn3 pairs at 2.81 Å, half of the Mn1–Mn3 pairs at 3.23 Å, half of the Mn2–Mn3 pairs at 3.35 Å, half at 3.62 Å, half at 3.64 Å and all of the Mn1–Mn1 pairs at 5.81 Å)", "energy_meV_per_magnetic_atom": -16.0}, {"order": "spins opposed in all of the Mn3–Mn3 pairs at 2.81 Å, none of the Mn1–Mn3 pairs at 3.23 Å, none of the Mn2–Mn3 pairs at 3.35 Å, all at 3.62 Å, none at 3.64 Å and all of the Mn1–Mn1 pairs at 5.81 Å", "energy_meV_per_magnetic_atom": -15.9}, {"order": "parallel spins", "energy_meV_per_magnetic_atom": 0}]}, "ground_state": {"method": "r²SCAN+U", "program": "dft", "energy_above_hull_meV_per_atom": 32}, "notes_on_the_results": {"notes": ["By their coarse meshes of k-points, the list's energies can be several meV off.", "Spins are opposed in all of the Mn3–Mn3 pairs at 2.77 Å and in half of the Mn1–Mn3 pairs at 3.23 Å.", "No state is clearly lower than this one, of those found from 84 collinear starts. The list's distances and energies, per Mn, are from rougher runs with fewer k-points, on the structure relaxed from parallel spins. With the two compared states relaxed and with the full k-points, this state lies 20 meV per Mn below parallel spins. The list leaves out further states, from −15.7 up.", "In its magnetic order, a distortion shifts atoms by up to 0.01 Å, which is averaged out in the structure that is given.", "The electrons with a U may settle in several states, and this is the lowest that a search found in this cell."]}}